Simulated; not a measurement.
{"material": "amorphous AlYO₃ on 4H-SiC", "family": "amorphous insulators on GaN and silicon carbide", "design": {"channel": "4H-SiC", "host": "Y", "guest": "Al", "share": 0.5, "nitrogen": 0}, "what": "one periodic stack of amorphous AlYO₃ and 4H-SiC(0001), with two interfaces", "formula": "Al20Y20C120H24O72Si120", "method": "Quenched from the melt with the learned potential PET-MAD, and partly relaxed in r²SCAN with the channel's inner planes held. The barriers use this stack's line-up, HSE06 edges for the channel, and dielectric-dependent PBE0 edges for the vibrating glass. The channel is two mirrored halves, whose backs are capped with hydrogen and face each other across a gap.", "check_against_measurements": {"summary": "Barriers for holes were compared with 18 photoemission values from three groups, mostly of simple oxides on GaN. A change of insulator within one group's values was 0.63 eV off, against 1.03 eV for predicting no change, but among the metal oxides alone it was hardly better than predicting no change. Barriers for electrons failed the same check (1.6 eV off, no better than no change), and oxynitrides, the interface's own dipole and the other properties are unchecked.", "properties": {"barrier for holes": {"bar": "missed, with an error in a change of 0.63 eV, where 0.5 was allowed and predicting no change gives 1.03", "least_change_taken_as_resolved": "0.65 eV"}}, "failed": {"barrier for electrons": "an error in a change of 1.63 eV, against a bar of 0.50 and 1.60 for predicting no change"}}, "known_limit": "Against 12 measured cases on GaN and SiC, ten of this method's conduction edges were within about 0.8 eV, as often high as low. MgO's was about 3 eV too low, and that of an oxide of Al and Ti 1.5 eV too high. So a change in the barrier for electrons between insulators was no better than predicting none.", "caveats": ["By our own rule, a cell is partly crystallised if its cations' strongest Bragg peak is over half a perfect crystal's. Glassy ones have 0.15 to 0.4 of it, and some lie between.", "The hybrid's gaps of these glasses can miss those of real films by about 2 eV either way. Silica's is 9.9 eV against a measured 8.9 (Afanas'ev and Stesmans, 2000), and MgO's barriers on GaN are 2.3 eV for holes and 0.1 for electrons, against a measured 1.2 and 2.8 (Supardan and colleagues, 2019)."], "against_photoemission": "This very pair wasn't compared. In the check's Al₂O₃ on 4H-SiC, the insulator's conduction edge over the channel's valence edge is 0.82 eV below one group's measured value, and the barrier for holes is 0.71 eV above one group's measured value. In the check's Al₂Hf₂O₇ on 4H-SiC, the insulator's conduction edge over the channel's valence edge is 0.24 eV below one group's measured value, and the barrier for holes is 1.01 eV above one group's measured value. This design may miss by another amount.", "quench_ps": 13.8, "partly_crystallised": false, "strongest_bragg_peak_of_the_cations": 0.303, "barriers_ev": {"electrons": 0.966, "holes": 2.315}, "r2scan_gap_at_one_k_point_ev": 2.739, "largest_force_left_ev_angstrom": 0.085, "structure_from_learned_potential": {"lattice_angstrom": [[9.228, 5.328, 0.0], [-9.228, 5.328, 0.0], [0.0, 0.0, 44.327]], "sites_fractional": [["Si", 0.0013, 0.4976, 0.6198], ["Si", 0.1622, 0.8286, 0.6206], ["Si", 0.0004, 0.9988, 0.6168], ["Si", 0.166, 0.3305, 0.6158], ["Si", 0.3319, 0.6648, 0.618], ["Si", 0.3289, 0.1649, 0.6184], ["Si", 0.4992, 0.5015, 0.6196], ["Si", 0.6707, 0.8328, 0.6174], ["Si", 0.4987, 0.9962, 0.6187], ["Si", 0.6647, 0.3285, 0.6196], ["Si", 0.8285, 0.6606, 0.6185], ["Si", 0.8333, 0.1614, 0.6184], ["C", 0.1653, 0.6657, 0.6046], ["C", 0.3303, 0.997, 0.6056], ["C", 0.1657, 0.1646, 0.6028], ["C", 0.3328, 0.4991, 0.6038], ["C", 0.5002, 0.8307, 0.6046], ["C", 0.4987, 0.3324, 0.6054], ["C", 0.6646, 0.6639, 0.6038], ["C", 0.8347, 0.9986, 0.603], ["C", 0.6661, 0.1633, 0.6047], ["C", 0.8329, 0.4951, 0.6052], ["C", 0.9982, 0.8299, 0.6049], ["C", 0.9983, 0.3309, 0.6042], ["Si", 0.1661, 0.6667, 0.5618], ["Si", 0.3325, 0.9992, 0.5621], ["Si", 0.1666, 0.1663, 0.5607], ["Si", 0.3337, 0.5002, 0.5612], ["Si", 0.4999, 0.8328, 0.5616], ["Si", 0.5, 0.3334, 0.5621], ["Si", 0.6661, 0.6659, 0.5614], ["Si", 0.8335, 0.9998, 0.5609], ["Si", 0.6666, 0.1662, 0.5618], ["Si", 0.8333, 0.4988, 0.5621], ["Si", 0.9998, 0.8325, 0.5618], ["Si", 0.9992, 0.3331, 0.5614], ["C", 0.1667, 0.5, 0.5473], ["C", 0.3333, 0.8333, 0.5473], ["C", 0.1667, 1.0, 0.5473], ["C", 0.3333, 0.3333, 0.5473], ["C", 0.5, 0.6667, 0.5473], ["C", 0.5, 0.1667, 0.5473], ["C", 0.6667, 0.5, 0.5473], ["C", 0.8333, 0.8333, 0.5473], ["C", 0.6667, 1.0, 0.5473], ["C", 0.8333, 0.3333, 0.5473], ["C", 0.0, 0.6667, 0.5473], ["C", 0.0, 0.1667, 0.5473], ["Si", 0.1667, 0.5, 0.5046], ["Si", 0.3333, 0.8333, 0.5046], ["Si", 0.1667, 1.0, 0.5046], ["Si", 0.3333, 0.3333, 0.5046], ["Si", 0.5, 0.6667, 0.5046], ["Si", 0.5, 0.1667, 0.5046], ["Si", 0.6667, 0.5, 0.5046], ["Si", 0.8333, 0.8333, 0.5046], ["Si", 0.6667, 1.0, 0.5046], ["Si", 0.8333, 0.3333, 0.5046], ["Si", 0.0, 0.6667, 0.5046], ["Si", 0.0, 0.1667, 0.5046], ["C", 0.1667, 0.6667, 0.4904], ["C", 0.3333, 0.0, 0.4904], ["C", 0.1667, 0.1667, 0.4904], ["C", 0.3333, 0.5, 0.4904], ["C", 0.5, 0.8333, 0.4904], ["C", 0.5, 0.3333, 0.4904], ["C", 0.6667, 0.6667, 0.4904], ["C", 0.8333, 0.0, 0.4904], ["C", 0.6667, 0.1667, 0.4904], ["C", 0.8333, 0.5, 0.4904], ["C", 0.0, 0.8333, 0.4904], ["C", 0.0, 0.3333, 0.4904], ["Si", 0.1667, 0.6667, 0.4478], ["Si", 0.3333, 0.0, 0.4478], ["Si", 0.1667, 0.1667, 0.4478], ["Si", 0.3333, 0.5, 0.4478], ["Si", 0.5, 0.8333, 0.4478], ["Si", 0.5, 0.3333, 0.4478], ["Si", 0.6667, 0.6667, 0.4478], ["Si", 0.8333, 0.0, 0.4478], ["Si", 0.6667, 0.1667, 0.4478], ["Si", 0.8333, 0.5, 0.4478], ["Si", 0.0, 0.8333, 0.4478], ["Si", 0.0, 0.3333, 0.4478], ["C", 1.0, 0.5, 0.4337], ["C", 0.1667, 0.8333, 0.4337], ["C", 0.0, 0.0, 0.4337], ["C", 0.1667, 0.3333, 0.4337], ["C", 0.3333, 0.6667, 0.4337], ["C", 0.3333, 0.1667, 0.4337], ["C", 0.5, 0.5, 0.4337], ["C", 0.6667, 0.8333, 0.4337], ["C", 0.5, 1.0, 0.4337], ["C", 0.6667, 0.3333, 0.4337], ["C", 0.8333, 0.6667, 0.4337], ["C", 0.8333, 0.1667, 0.4337], ["Si", 1.0, 0.5, 0.391], ["Si", 0.1667, 0.8333, 0.391], ["Si", 0.0, 0.0, 0.391], ["Si", 0.1667, 0.3333, 0.391], ["Si", 0.3333, 0.6667, 0.391], ["Si", 0.3333, 0.1667, 0.391], ["Si", 0.5, 0.5, 0.391], ["Si", 0.6667, 0.8333, 0.391], ["Si", 0.5, 1.0, 0.391], ["Si", 0.6667, 0.3333, 0.391], ["Si", 0.8333, 0.6667, 0.391], ["Si", 0.8333, 0.1667, 0.391], ["C", 0.1667, 0.6667, 0.3768], ["C", 0.3333, 0.0, 0.3768], ["C", 0.1667, 0.1667, 0.3768], ["C", 0.3333, 0.5, 0.3768], ["C", 0.5, 0.8333, 0.3768], ["C", 0.5, 0.3333, 0.3768], ["C", 0.6667, 0.6667, 0.3768], ["C", 0.8333, 0.0, 0.3768], ["C", 0.6667, 0.1667, 0.3768], ["C", 0.8333, 0.5, 0.3768], ["C", 0.0, 0.8333, 0.3768], ["C", 0.0, 0.3333, 0.3768], ["H", 0.1667, 0.6667, 0.3527], ["H", 0.3333, 0.0, 0.3527], ["H", 0.1667, 0.1667, 0.3527], ["H", 0.3333, 0.5, 0.3527], ["H", 0.5, 0.8333, 0.3527], ["H", 0.5, 0.3333, 0.3527], ["H", 0.6667, 0.6667, 0.3527], ["H", 0.8333, 0.0, 0.3527], ["H", 0.6667, 0.1667, 0.3527], ["H", 0.8333, 0.5, 0.3527], ["H", 0.0, 0.8333, 0.3527], ["H", 0.0, 0.3333, 0.3527], ["Si", 0.0033, 0.51, 0.003], ["Si", 0.1704, 0.8394, 0.9993], ["Si", 0.9994, 0.0038, 0.9991], ["Si", 0.1621, 0.3376, 0.0002], ["Si", 0.3374, 0.6754, 0.9992], ["Si", 0.334, 0.1721, 0.999], ["Si", 0.5004, 0.4991, 0.0007], ["Si", 0.6648, 0.8328, 0.0018], ["Si", 0.4989, 0.0021, 0.0006], ["Si", 0.6669, 0.3398, 0.9999], ["Si", 0.8373, 0.6742, 0.9997], ["Si", 0.8327, 0.1719, 0.0009], ["C", 0.1717, 0.6744, 0.0148], ["C", 0.334, 0.005, 0.0139], ["C", 0.1652, 0.1708, 0.0131], ["C", 0.3329, 0.5039, 0.0127], ["C", 0.5012, 0.8372, 0.015], ["C", 0.5001, 0.3346, 0.0148], ["C", 0.6676, 0.667, 0.0148], ["C", 0.8332, 0.0036, 0.0138], ["C", 0.6659, 0.1709, 0.0137], ["C", 0.8334, 0.5059, 0.0142], ["C", 0.0033, 0.8394, 0.0137], ["C", 0.9987, 0.338, 0.0153], ["Si", 0.1682, 0.6686, 0.0571], ["Si", 0.3331, 0.0008, 0.0566], ["Si", 0.1663, 0.1671, 0.0564], ["Si", 0.3331, 0.5008, 0.0564], ["Si", 0.4998, 0.8337, 0.0572], ["Si", 0.5, 0.3332, 0.057], ["Si", 0.667, 0.6663, 0.0571], ["Si", 0.8336, 0.0007, 0.0568], ["Si", 0.6662, 0.1673, 0.0568], ["Si", 0.8327, 0.5012, 0.057], ["Si", 0.0009, 0.8346, 0.0566], ["Si", 0.9999, 0.3338, 0.0575], ["C", 0.1667, 0.5, 0.0709], ["C", 0.3333, 0.8333, 0.0709], ["C", 0.1667, 1.0, 0.0709], ["C", 0.3333, 0.3333, 0.0709], ["C", 0.5, 0.6667, 0.0709], ["C", 0.5, 0.1667, 0.0709], ["C", 0.6667, 0.5, 0.0709], ["C", 0.8333, 0.8333, 0.0709], ["C", 0.6667, 1.0, 0.0709], ["C", 0.8333, 0.3333, 0.0709], ["C", 0.0, 0.6667, 0.0709], ["C", 0.0, 0.1667, 0.0709], ["Si", 0.1667, 0.5, 0.1136], ["Si", 0.3333, 0.8333, 0.1136], ["Si", 0.1667, 1.0, 0.1136], ["Si", 0.3333, 0.3333, 0.1136], ["Si", 0.5, 0.6667, 0.1136], ["Si", 0.5, 0.1667, 0.1136], ["Si", 0.6667, 0.5, 0.1136], ["Si", 0.8333, 0.8333, 0.1136], ["Si", 0.6667, 1.0, 0.1136], ["Si", 0.8333, 0.3333, 0.1136], ["Si", 0.0, 0.6667, 0.1136], ["Si", 0.0, 0.1667, 0.1136], ["C", 0.1667, 0.6667, 0.1278], ["C", 0.3333, 0.0, 0.1278], ["C", 0.1667, 0.1667, 0.1278], ["C", 0.3333, 0.5, 0.1278], ["C", 0.5, 0.8333, 0.1278], ["C", 0.5, 0.3333, 0.1278], ["C", 0.6667, 0.6667, 0.1278], ["C", 0.8333, 0.0, 0.1278], ["C", 0.6667, 0.1667, 0.1278], ["C", 0.8333, 0.5, 0.1278], ["C", 0.0, 0.8333, 0.1278], ["C", 0.0, 0.3333, 0.1278], ["Si", 0.1667, 0.6667, 0.1704], ["Si", 0.3333, 0.0, 0.1704], ["Si", 0.1667, 0.1667, 0.1704], ["Si", 0.3333, 0.5, 0.1704], ["Si", 0.5, 0.8333, 0.1704], ["Si", 0.5, 0.3333, 0.1704], ["Si", 0.6667, 0.6667, 0.1704], ["Si", 0.8333, 0.0, 0.1704], ["Si", 0.6667, 0.1667, 0.1704], ["Si", 0.8333, 0.5, 0.1704], ["Si", 0.0, 0.8333, 0.1704], ["Si", 0.0, 0.3333, 0.1704], ["C", 1.0, 0.5, 0.1845], ["C", 0.1667, 0.8333, 0.1845], ["C", 0.0, 0.0, 0.1845], ["C", 0.1667, 0.3333, 0.1845], ["C", 0.3333, 0.6667, 0.1845], ["C", 0.3333, 0.1667, 0.1845], ["C", 0.5, 0.5, 0.1845], ["C", 0.6667, 0.8333, 0.1845], ["C", 0.5, 1.0, 0.1845], ["C", 0.6667, 0.3333, 0.1845], ["C", 0.8333, 0.6667, 0.1845], ["C", 0.8333, 0.1667, 0.1845], ["Si", 1.0, 0.5, 0.2272], ["Si", 0.1667, 0.8333, 0.2272], ["Si", 0.0, 0.0, 0.2272], ["Si", 0.1667, 0.3333, 0.2272], ["Si", 0.3333, 0.6667, 0.2272], ["Si", 0.3333, 0.1667, 0.2272], ["Si", 0.5, 0.5, 0.2272], ["Si", 0.6667, 0.8333, 0.2272], ["Si", 0.5, 1.0, 0.2272], ["Si", 0.6667, 0.3333, 0.2272], ["Si", 0.8333, 0.6667, 0.2272], ["Si", 0.8333, 0.1667, 0.2272], ["C", 0.1667, 0.6667, 0.2414], ["C", 0.3333, 0.0, 0.2414], ["C", 0.1667, 0.1667, 0.2414], ["C", 0.3333, 0.5, 0.2414], ["C", 0.5, 0.8333, 0.2414], ["C", 0.5, 0.3333, 0.2414], ["C", 0.6667, 0.6667, 0.2414], ["C", 0.8333, 0.0, 0.2414], ["C", 0.6667, 0.1667, 0.2414], ["C", 0.8333, 0.5, 0.2414], ["C", 0.0, 0.8333, 0.2414], ["C", 0.0, 0.3333, 0.2414], ["H", 0.1667, 0.6667, 0.2656], ["H", 0.3333, 0.0, 0.2656], ["H", 0.1667, 0.1667, 0.2656], ["H", 0.3333, 0.5, 0.2656], ["H", 0.5, 0.8333, 0.2656], ["H", 0.5, 0.3333, 0.2656], ["H", 0.6667, 0.6667, 0.2656], ["H", 0.8333, 0.0, 0.2656], ["H", 0.6667, 0.1667, 0.2656], ["H", 0.8333, 0.5, 0.2656], ["H", 0.0, 0.8333, 0.2656], ["H", 0.0, 0.3333, 0.2656], ["O", 0.7138, 0.9823, 0.7056], ["O", 0.9971, 0.1324, 0.7005], ["O", 0.1905, 0.1697, 0.7634], ["O", 0.6095, 0.5221, 0.7152], ["O", 0.4802, 0.7019, 0.8822], ["O", 0.1315, 0.3332, 0.9628], ["Y", 0.5883, 0.7033, 0.694], ["Al", 0.4046, 0.1091, 0.892], ["O", 0.1542, 0.4269, 0.7079], ["O", 0.7519, 0.8558, 0.9125], ["O", 0.2781, 0.2562, 0.7079], ["O", 0.7565, 0.9067, 0.8543], ["Al", 0.9884, 0.36, 0.9488], ["O", 0.2745, 0.3382, 0.8241], ["O", 0.3557, 0.7001, 0.9623], ["O", 0.7524, 0.4483, 0.7913], ["O", 0.4221, 0.1018, 0.8532], ["Al", 0.8258, 0.838, 0.9461], ["O", 0.5977, 0.9755, 0.818], ["Y", 0.8752, 0.3799, 0.7623], ["Y", 0.4925, 0.6451, 0.9294], ["O", 0.1382, 0.506, 0.855], ["O", 0.4977, 0.51, 0.6566], ["Al", 0.3347, 0.8479, 0.9401], ["Y", 0.187, 0.198, 0.9301], ["Al", 0.0507, 0.7699, 0.7571], ["O", 0.4924, 0.9931, 0.9636], ["Y", 0.4944, 0.3359, 0.6861], ["O", 0.6941, 0.845, 0.654], ["O", 0.4497, 0.981, 0.9081], ["Al", 0.1991, 0.6354, 0.8256], ["O", 0.9843, 0.9962, 0.9614], ["O", 0.9113, 0.8086, 0.7665], ["O", 0.8429, 0.3187, 0.7138], ["O", 0.0405, 0.5751, 0.8027], ["O", 0.3057, 0.1701, 0.6553], ["O", 0.3535, 0.6277, 0.811], ["O", 0.3214, 0.6529, 0.6554], ["O", 0.9627, 0.7922, 0.892], ["Y", 0.9534, 0.7134, 0.6918], ["Y", 0.5574, 0.3399, 0.8255], ["Al", 0.9797, 0.2798, 0.7129], ["O", 0.3325, 0.1841, 0.9627], ["O", 0.0086, 0.5156, 0.9663], ["Y", 0.4842, 0.8906, 0.8633], ["O", 0.2287, 0.0582, 0.9], ["Al", 0.8793, 0.5581, 0.819], ["O", 0.9269, 0.3914, 0.9151], ["O", 0.0093, 0.0907, 0.8907], ["O", 0.6532, 0.3133, 0.6565], ["O", 0.6546, 0.5707, 0.9159], ["Al", 0.8445, 0.9879, 0.6769], ["Y", 0.0129, 0.6596, 0.9248], ["O", 0.8197, 0.6495, 0.6546], ["Y", 0.7271, 0.6833, 0.8715], ["Al", 0.5501, 0.0475, 0.7866], ["O", 0.7157, 0.1604, 0.7707], ["Al", 0.9817, 0.8778, 0.8056], ["O", 0.5401, 0.4912, 0.8539], ["O", 0.2808, 0.8211, 0.8363], ["O", 0.0103, 0.2615, 0.7526], ["O", 0.8533, 0.6975, 0.9624], ["O", 0.7419, 0.1142, 0.8892], ["Y", 0.4163, 0.7192, 0.7583], ["O", 0.6678, 0.8177, 0.9653], ["Al", 0.0732, 0.9692, 0.8774], ["O", 0.0088, 0.0171, 0.6543], ["Y", 0.3176, 0.0685, 0.7498], ["O", 0.1817, 0.8361, 0.9623], ["Y", 0.6678, 0.1489, 0.6879], ["O", 0.8728, 0.7161, 0.8261], ["O", 0.4023, 0.7263, 0.7108], ["O", 0.8964, 0.9899, 0.7988], ["Y", 0.0785, 0.2197, 0.7992], ["O", 0.7951, 0.4439, 0.8502], ["Al", 0.1777, 0.4916, 0.6709], ["O", 0.632, 0.76, 0.7522], ["O", 0.1158, 0.9868, 0.8374], ["O", 0.221, 0.7233, 0.913], ["O", 0.5341, 0.2649, 0.9111], ["O", 0.5014, 0.4877, 0.964], ["Y", 0.3365, 0.87, 0.6908], ["O", 0.1682, 0.3315, 0.6538], ["Al", 0.2089, 0.3155, 0.7382], ["Y", 0.9131, 0.3424, 0.8665], ["O", 0.4194, 0.9194, 0.7621], ["O", 0.1606, 0.8602, 0.725], ["O", 0.6653, 0.3474, 0.9626], ["O", 0.0233, 0.4965, 0.6569], ["O", 0.839, 0.1941, 0.9634], ["Al", 0.8202, 0.0043, 0.8883], ["O", 0.1535, 0.8192, 0.6582], ["O", 0.4955, 0.9874, 0.6556], ["O", 0.1519, 0.8894, 0.7887], ["O", 0.292, 0.4649, 0.763], ["O", 0.4619, 0.1154, 0.7094], ["Y", 0.6553, 0.1615, 0.9306], ["O", 0.8325, 0.1424, 0.6553], ["O", 0.4305, 0.1184, 0.7971], ["O", 0.9027, 0.2035, 0.8292], ["O", 0.9299, 0.6009, 0.7399], ["Al", 0.5723, 0.4092, 0.9366], ["Y", 0.3337, 0.4798, 0.8658], ["Al", 0.1565, 0.1765, 0.6754], ["O", 0.8474, 0.8386, 0.703], ["Al", 0.2819, 0.9833, 0.8234], ["O", 0.3238, 0.4135, 0.9118], ["Y", 0.7023, 0.5931, 0.7592], ["Al", 0.7789, 0.0188, 0.8231], ["O", 0.5285, 0.4761, 0.7907], ["Y", 0.8386, 0.9608, 0.7442], ["Al", 0.3733, 0.4789, 0.7982]]}, "structure_after_r2scan": {"lattice_angstrom": [[9.228, 5.328, 0.0], [-9.228, 5.328, 0.0], [0.0, 0.0, 44.327]], "sites_fractional": [["Si", 0.0013, 0.4971, 0.6194], ["Si", 0.1624, 0.828, 0.6202], ["Si", 0.0005, 0.9984, 0.6164], ["Si", 0.166, 0.33, 0.6156], ["Si", 0.3314, 0.6641, 0.6177], ["Si", 0.329, 0.1643, 0.6181], ["Si", 0.4994, 0.5009, 0.6194], ["Si", 0.6709, 0.8321, 0.6173], ["Si", 0.4988, 0.9955, 0.6185], ["Si", 0.665, 0.3277, 0.6194], ["Si", 0.8286, 0.6602, 0.6183], ["Si", 0.8332, 0.1606, 0.6182], ["C", 0.1653, 0.6653, 0.6043], ["C", 0.3307, 0.9968, 0.6055], ["C", 0.1658, 0.1644, 0.6026], ["C", 0.3328, 0.4984, 0.6037], ["C", 0.5003, 0.83, 0.6045], ["C", 0.499, 0.3318, 0.6053], ["C", 0.6649, 0.6635, 0.6037], ["C", 0.8346, 0.9979, 0.6028], ["C", 0.6662, 0.1626, 0.6046], ["C", 0.8329, 0.4948, 0.6051], ["C", 0.9982, 0.8296, 0.6048], ["C", 0.9984, 0.3302, 0.6041], ["Si", 0.1661, 0.6666, 0.5618], ["Si", 0.3326, 0.9992, 0.5621], ["Si", 0.1665, 0.1663, 0.5607], ["Si", 0.3337, 0.5, 0.5613], ["Si", 0.4999, 0.8325, 0.5617], ["Si", 0.5, 0.3333, 0.5621], ["Si", 0.6661, 0.6658, 0.5615], ["Si", 0.8335, 0.9997, 0.5609], ["Si", 0.6666, 0.166, 0.5618], ["Si", 0.8334, 0.4987, 0.5621], ["Si", 0.9998, 0.8324, 0.5618], ["Si", 0.9991, 0.3329, 0.5615], ["C", 0.1667, 0.5, 0.5473], ["C", 0.3333, 0.8333, 0.5473], ["C", 0.1667, 1.0, 0.5473], ["C", 0.3333, 0.3333, 0.5473], ["C", 0.5, 0.6667, 0.5473], ["C", 0.5, 0.1667, 0.5473], ["C", 0.6667, 0.5, 0.5473], ["C", 0.8333, 0.8333, 0.5473], ["C", 0.6667, 1.0, 0.5473], ["C", 0.8333, 0.3333, 0.5473], ["C", 0.0, 0.6667, 0.5473], ["C", 0.0, 0.1667, 0.5473], ["Si", 0.1667, 0.5, 0.5046], ["Si", 0.3333, 0.8333, 0.5046], ["Si", 0.1667, 1.0, 0.5046], ["Si", 0.3333, 0.3333, 0.5046], ["Si", 0.5, 0.6667, 0.5046], ["Si", 0.5, 0.1667, 0.5046], ["Si", 0.6667, 0.5, 0.5046], ["Si", 0.8333, 0.8333, 0.5046], ["Si", 0.6667, 1.0, 0.5046], ["Si", 0.8333, 0.3333, 0.5046], ["Si", 0.0, 0.6667, 0.5046], ["Si", 0.0, 0.1667, 0.5046], ["C", 0.1667, 0.6667, 0.4904], ["C", 0.3333, 0.0, 0.4904], ["C", 0.1667, 0.1667, 0.4904], ["C", 0.3333, 0.5, 0.4904], ["C", 0.5, 0.8333, 0.4904], ["C", 0.5, 0.3333, 0.4904], ["C", 0.6667, 0.6667, 0.4904], ["C", 0.8333, 0.0, 0.4904], ["C", 0.6667, 0.1667, 0.4904], ["C", 0.8333, 0.5, 0.4904], ["C", 0.0, 0.8333, 0.4904], ["C", 0.0, 0.3333, 0.4904], ["Si", 0.1667, 0.6667, 0.4478], ["Si", 0.3333, 0.0, 0.4478], ["Si", 0.1667, 0.1667, 0.4478], ["Si", 0.3333, 0.5, 0.4478], ["Si", 0.5, 0.8333, 0.4478], ["Si", 0.5, 0.3333, 0.4478], ["Si", 0.6667, 0.6667, 0.4478], ["Si", 0.8333, 0.0, 0.4478], ["Si", 0.6667, 0.1667, 0.4478], ["Si", 0.8333, 0.5, 0.4478], ["Si", 0.0, 0.8333, 0.4478], ["Si", 0.0, 0.3333, 0.4478], ["C", 1.0, 0.5, 0.4337], ["C", 0.1667, 0.8333, 0.4337], ["C", 0.0, 0.0, 0.4337], ["C", 0.1667, 0.3333, 0.4337], ["C", 0.3333, 0.6667, 0.4337], ["C", 0.3333, 0.1667, 0.4337], ["C", 0.5, 0.5, 0.4337], ["C", 0.6667, 0.8333, 0.4337], ["C", 0.5, 1.0, 0.4337], ["C", 0.6667, 0.3333, 0.4337], ["C", 0.8333, 0.6667, 0.4337], ["C", 0.8333, 0.1667, 0.4337], ["Si", 1.0, 0.5, 0.391], ["Si", 0.1667, 0.8333, 0.391], ["Si", 0.0, 0.0, 0.391], ["Si", 0.1667, 0.3333, 0.391], ["Si", 0.3333, 0.6667, 0.391], ["Si", 0.3333, 0.1667, 0.391], ["Si", 0.5, 0.5, 0.391], ["Si", 0.6667, 0.8333, 0.391], ["Si", 0.5, 1.0, 0.391], ["Si", 0.6667, 0.3333, 0.391], ["Si", 0.8333, 0.6667, 0.391], ["Si", 0.8333, 0.1667, 0.391], ["C", 0.1667, 0.6667, 0.3768], ["C", 0.3333, 0.0, 0.3768], ["C", 0.1667, 0.1667, 0.3768], ["C", 0.3333, 0.5, 0.3768], ["C", 0.5, 0.8333, 0.3768], ["C", 0.5, 0.3333, 0.3768], ["C", 0.6667, 0.6667, 0.3768], ["C", 0.8333, 0.0, 0.3768], ["C", 0.6667, 0.1667, 0.3768], ["C", 0.8333, 0.5, 0.3768], ["C", 0.0, 0.8333, 0.3768], ["C", 0.0, 0.3333, 0.3768], ["H", 0.1667, 0.6667, 0.3527], ["H", 0.3333, 0.0, 0.3527], ["H", 0.1667, 0.1667, 0.3527], ["H", 0.3333, 0.5, 0.3527], ["H", 0.5, 0.8333, 0.3527], ["H", 0.5, 0.3333, 0.3527], ["H", 0.6667, 0.6667, 0.3527], ["H", 0.8333, 0.0, 0.3527], ["H", 0.6667, 0.1667, 0.3527], ["H", 0.8333, 0.5, 0.3527], ["H", 0.0, 0.8333, 0.3527], ["H", 0.0, 0.3333, 0.3527], ["Si", 0.0028, 0.5075, 0.0026], ["Si", 0.1701, 0.8373, 0.9991], ["Si", 0.9994, 0.0019, 0.9992], ["Si", 0.1625, 0.3356, 0.9997], ["Si", 0.3374, 0.6731, 0.999], ["Si", 0.3355, 0.1712, 0.9987], ["Si", 0.5008, 0.4977, 0.0007], ["Si", 0.6645, 0.8315, 0.0015], ["Si", 0.4984, 0.9999, 0.0004], ["Si", 0.6664, 0.3372, 0.9996], ["Si", 0.8368, 0.672, 0.9996], ["Si", 0.8324, 0.1696, 0.0008], ["C", 0.171, 0.6721, 0.0145], ["C", 0.3338, 0.0037, 0.0137], ["C", 0.1659, 0.1693, 0.0128], ["C", 0.3329, 0.5021, 0.0126], ["C", 0.5011, 0.8356, 0.0148], ["C", 0.5005, 0.3334, 0.0148], ["C", 0.6675, 0.6661, 0.0146], ["C", 0.8331, 0.002, 0.0138], ["C", 0.6657, 0.1689, 0.0135], ["C", 0.8332, 0.5039, 0.0139], ["C", 0.0031, 0.8375, 0.0136], ["C", 0.9989, 0.3362, 0.015], ["Si", 0.1682, 0.6682, 0.0569], ["Si", 0.3332, 0.0006, 0.0564], ["Si", 0.1664, 0.1668, 0.0562], ["Si", 0.333, 0.5004, 0.0562], ["Si", 0.4998, 0.8334, 0.057], ["Si", 0.5001, 0.3329, 0.0569], ["Si", 0.6669, 0.666, 0.0569], ["Si", 0.8334, 0.0004, 0.0567], ["Si", 0.666, 0.1669, 0.0566], ["Si", 0.8326, 0.5008, 0.0568], ["Si", 0.0009, 0.8342, 0.0565], ["Si", 0.9999, 0.3335, 0.0573], ["C", 0.1667, 0.5, 0.0709], ["C", 0.3333, 0.8333, 0.0709], ["C", 0.1667, 1.0, 0.0709], ["C", 0.3333, 0.3333, 0.0709], ["C", 0.5, 0.6667, 0.0709], ["C", 0.5, 0.1667, 0.0709], ["C", 0.6667, 0.5, 0.0709], ["C", 0.8333, 0.8333, 0.0709], ["C", 0.6667, 1.0, 0.0709], ["C", 0.8333, 0.3333, 0.0709], ["C", 0.0, 0.6667, 0.0709], ["C", 0.0, 0.1667, 0.0709], ["Si", 0.1667, 0.5, 0.1136], ["Si", 0.3333, 0.8333, 0.1136], ["Si", 0.1667, 1.0, 0.1136], ["Si", 0.3333, 0.3333, 0.1136], ["Si", 0.5, 0.6667, 0.1136], ["Si", 0.5, 0.1667, 0.1136], ["Si", 0.6667, 0.5, 0.1136], ["Si", 0.8333, 0.8333, 0.1136], ["Si", 0.6667, 1.0, 0.1136], ["Si", 0.8333, 0.3333, 0.1136], ["Si", 0.0, 0.6667, 0.1136], ["Si", 0.0, 0.1667, 0.1136], ["C", 0.1667, 0.6667, 0.1278], ["C", 0.3333, 0.0, 0.1278], ["C", 0.1667, 0.1667, 0.1278], ["C", 0.3333, 0.5, 0.1278], ["C", 0.5, 0.8333, 0.1278], ["C", 0.5, 0.3333, 0.1278], ["C", 0.6667, 0.6667, 0.1278], ["C", 0.8333, 0.0, 0.1278], ["C", 0.6667, 0.1667, 0.1278], ["C", 0.8333, 0.5, 0.1278], ["C", 0.0, 0.8333, 0.1278], ["C", 0.0, 0.3333, 0.1278], ["Si", 0.1667, 0.6667, 0.1704], ["Si", 0.3333, 0.0, 0.1704], ["Si", 0.1667, 0.1667, 0.1704], ["Si", 0.3333, 0.5, 0.1704], ["Si", 0.5, 0.8333, 0.1704], ["Si", 0.5, 0.3333, 0.1704], ["Si", 0.6667, 0.6667, 0.1704], ["Si", 0.8333, 0.0, 0.1704], ["Si", 0.6667, 0.1667, 0.1704], ["Si", 0.8333, 0.5, 0.1704], ["Si", 0.0, 0.8333, 0.1704], ["Si", 0.0, 0.3333, 0.1704], ["C", 1.0, 0.5, 0.1845], ["C", 0.1667, 0.8333, 0.1845], ["C", 0.0, 0.0, 0.1845], ["C", 0.1667, 0.3333, 0.1845], ["C", 0.3333, 0.6667, 0.1845], ["C", 0.3333, 0.1667, 0.1845], ["C", 0.5, 0.5, 0.1845], ["C", 0.6667, 0.8333, 0.1845], ["C", 0.5, 1.0, 0.1845], ["C", 0.6667, 0.3333, 0.1845], ["C", 0.8333, 0.6667, 0.1845], ["C", 0.8333, 0.1667, 0.1845], ["Si", 1.0, 0.5, 0.2272], ["Si", 0.1667, 0.8333, 0.2272], ["Si", 0.0, 0.0, 0.2272], ["Si", 0.1667, 0.3333, 0.2272], ["Si", 0.3333, 0.6667, 0.2272], ["Si", 0.3333, 0.1667, 0.2272], ["Si", 0.5, 0.5, 0.2272], ["Si", 0.6667, 0.8333, 0.2272], ["Si", 0.5, 1.0, 0.2272], ["Si", 0.6667, 0.3333, 0.2272], ["Si", 0.8333, 0.6667, 0.2272], ["Si", 0.8333, 0.1667, 0.2272], ["C", 0.1667, 0.6667, 0.2414], ["C", 0.3333, 0.0, 0.2414], ["C", 0.1667, 0.1667, 0.2414], ["C", 0.3333, 0.5, 0.2414], ["C", 0.5, 0.8333, 0.2414], ["C", 0.5, 0.3333, 0.2414], ["C", 0.6667, 0.6667, 0.2414], ["C", 0.8333, 0.0, 0.2414], ["C", 0.6667, 0.1667, 0.2414], ["C", 0.8333, 0.5, 0.2414], ["C", 0.0, 0.8333, 0.2414], ["C", 0.0, 0.3333, 0.2414], ["H", 0.1667, 0.6667, 0.2656], ["H", 0.3333, 0.0, 0.2656], ["H", 0.1667, 0.1667, 0.2656], ["H", 0.3333, 0.5, 0.2656], ["H", 0.5, 0.8333, 0.2656], ["H", 0.5, 0.3333, 0.2656], ["H", 0.6667, 0.6667, 0.2656], ["H", 0.8333, 0.0, 0.2656], ["H", 0.6667, 0.1667, 0.2656], ["H", 0.8333, 0.5, 0.2656], ["H", 0.0, 0.8333, 0.2656], ["H", 0.0, 0.3333, 0.2656], ["O", 0.7168, 0.9803, 0.7054], ["O", 0.9998, 0.1324, 0.7001], ["O", 0.1897, 0.1585, 0.7629], ["O", 0.6213, 0.5196, 0.7145], ["O", 0.4806, 0.6885, 0.8818], ["O", 0.1325, 0.3286, 0.9622], ["Y", 0.5959, 0.6993, 0.6936], ["Al", 0.4032, 0.0938, 0.8918], ["O", 0.1536, 0.4281, 0.7078], ["O", 0.7546, 0.8443, 0.912], ["O", 0.2796, 0.2564, 0.7074], ["O", 0.7558, 0.8945, 0.854], ["Al", 0.9884, 0.3543, 0.9487], ["O", 0.2782, 0.3264, 0.8233], ["O", 0.3557, 0.6952, 0.9619], ["O", 0.7539, 0.4386, 0.7909], ["O", 0.422, 0.0861, 0.8529], ["Al", 0.826, 0.8354, 0.9466], ["O", 0.5979, 0.9615, 0.8174], ["Y", 0.878, 0.372, 0.7628], ["Y", 0.4923, 0.6355, 0.9293], ["O", 0.1413, 0.4902, 0.8551], ["O", 0.4984, 0.5084, 0.6564], ["Al", 0.3328, 0.8401, 0.9402], ["Y", 0.1837, 0.1844, 0.9303], ["Al", 0.0545, 0.7659, 0.7558], ["O", 0.4911, 0.9891, 0.9633], ["Y", 0.496, 0.3338, 0.6856], ["O", 0.6959, 0.8443, 0.6538], ["O", 0.4497, 0.967, 0.9079], ["Al", 0.2009, 0.6199, 0.8258], ["O", 0.9846, 0.9938, 0.9614], ["O", 0.916, 0.8049, 0.7653], ["O", 0.8424, 0.313, 0.7144], ["O", 0.0407, 0.5565, 0.8034], ["O", 0.3066, 0.1699, 0.6549], ["O", 0.3564, 0.6157, 0.8111], ["O", 0.319, 0.6521, 0.655], ["O", 0.9623, 0.7795, 0.8904], ["Y", 0.9546, 0.7088, 0.6911], ["Y", 0.5589, 0.329, 0.8244], ["Al", 0.9818, 0.2786, 0.7128], ["O", 0.3385, 0.1855, 0.9622], ["O", 0.0071, 0.5094, 0.9659], ["Y", 0.4861, 0.8778, 0.8626], ["O", 0.2277, 0.0447, 0.8999], ["Al", 0.8811, 0.5463, 0.8189], ["O", 0.9265, 0.3823, 0.9148], ["O", 0.0104, 0.0794, 0.8899], ["O", 0.6535, 0.3103, 0.6563], ["O", 0.6464, 0.5536, 0.9151], ["Al", 0.8467, 0.9875, 0.6766], ["Y", 0.0086, 0.6506, 0.925], ["O", 0.819, 0.6484, 0.6544], ["Y", 0.726, 0.6704, 0.8714], ["Al", 0.5531, 0.0359, 0.786], ["O", 0.7211, 0.1493, 0.7711], ["Al", 0.9835, 0.8672, 0.8049], ["O", 0.5425, 0.4831, 0.8519], ["O", 0.2822, 0.8067, 0.8356], ["O", 0.0142, 0.2559, 0.7524], ["O", 0.8517, 0.6942, 0.9622], ["O", 0.7428, 0.103, 0.8892], ["Y", 0.4167, 0.7092, 0.7572], ["O", 0.668, 0.817, 0.9648], ["Al", 0.074, 0.9574, 0.8768], ["O", 0.0097, 0.0179, 0.6538], ["Y", 0.3218, 0.0612, 0.7495], ["O", 0.1814, 0.8336, 0.962], ["Y", 0.6689, 0.1461, 0.6878], ["O", 0.8716, 0.7036, 0.8245], ["O", 0.4074, 0.7212, 0.7099], ["O", 0.8987, 0.9799, 0.7987], ["Y", 0.0798, 0.2101, 0.7995], ["O", 0.7953, 0.4309, 0.8497], ["Al", 0.177, 0.4907, 0.6708], ["O", 0.6341, 0.7523, 0.7511], ["O", 0.1179, 0.9745, 0.8368], ["O", 0.2157, 0.7147, 0.9134], ["O", 0.5298, 0.2507, 0.9108], ["O", 0.5018, 0.4843, 0.964], ["Y", 0.3383, 0.8628, 0.6898], ["O", 0.1687, 0.3312, 0.6536], ["Al", 0.2084, 0.3062, 0.7386], ["Y", 0.9147, 0.3316, 0.8664], ["O", 0.4241, 0.9117, 0.7608], ["O", 0.1653, 0.8551, 0.7241], ["O", 0.6621, 0.3397, 0.9622], ["O", 0.0231, 0.4958, 0.6565], ["O", 0.8386, 0.1897, 0.9633], ["Al", 0.821, 0.9931, 0.8879], ["O", 0.1544, 0.8181, 0.6578], ["O", 0.4962, 0.9862, 0.6553], ["O", 0.1539, 0.8775, 0.7881], ["O", 0.296, 0.4569, 0.7626], ["O", 0.4641, 0.1145, 0.7091], ["Y", 0.6556, 0.154, 0.9306], ["O", 0.8323, 0.1408, 0.655], ["O", 0.4322, 0.1052, 0.7968], ["O", 0.9031, 0.1911, 0.8294], ["O", 0.9359, 0.5952, 0.7399], ["Al", 0.5606, 0.3931, 0.9366], ["Y", 0.3363, 0.4649, 0.8657], ["Al", 0.1582, 0.1763, 0.675], ["O", 0.8523, 0.8387, 0.7024], ["Al", 0.283, 0.9689, 0.8229], ["O", 0.3273, 0.3977, 0.9118], ["Y", 0.7073, 0.5876, 0.7591], ["Al", 0.7797, 0.0069, 0.8227], ["O", 0.5288, 0.4611, 0.7891], ["Y", 0.8396, 0.9562, 0.7438], ["Al", 0.3774, 0.4688, 0.7978]]}, "definitions": "The barrier for holes is the channel's valence edge less the insulator's, and that for electrons is the insulator's conduction edge less the channel's. By our own rule, the glass's valence edge passes over one filled level for every 20 anions, which in oxides usually puts it 0.2 to 0.7 eV under the highest, and with nitrogen can put it further. Its conduction edge passes over up to as many empty levels that are spread over fewer than ten atoms.", "run_times": ["r²SCAN and HSE06 on the channel's crystal (8 atoms): 8 s on 16 vCPUs (Intel Xeon).", "melt, quench and vibrations of the glass with PET-MAD, 6 runs (110 atoms): 1,494 to 2,301 s each on 4 vCPUs (AMD EPYC).", "r²SCAN relaxation of the glass in the DFT code, 6 runs (110 atoms): 90 to 662 s each on 16 vCPUs (AMD EPYC, Intel Xeon).", "levels of the glass in the DFT code, once with HSE06 and twice with dielectric-dependent PBE0, 6 runs (110 atoms): 173 to 328 s each on 16 vCPUs (AMD EPYC, Intel Xeon).", "melt and quench of the insulator on the channel with PET-MAD, 10 runs (280 atoms): 1,130 to 1,272 s each on 16 vCPUs (AMD EPYC).", "r²SCAN relaxation of the stack in the DFT code, 10 runs (376 atoms): 143 to 517 s each on 16 vCPUs (AMD EPYC, Intel Xeon)."]}